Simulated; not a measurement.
{"formula": "CsPu2F7", "space_group": "Cmmm", "property": "magnetic ground state among collinear orders", "method": {"name": "r²SCAN", "program": "dft", "known_error": "On compounds of Ce, Yb and the actinides in our tests, it told rightly whether a magnet has a net moment or is an antiferromagnet in 29 of 41, and gave moments to 30 of 43 that have no magnetic order."}, "notes": ["The moments are spins alone, and a site's is that within a sphere whose radius is about 0.4 of its atom's shortest bond.", "The values with spin–orbit coupling rest on a further run, with no atom moved and the spins started along c. All the others leave it out. A small change in an actinide's spin doesn't show that the coupling matters little.", "A partly filled 5f shell has several states in r²SCAN, and a calculation can end in one that is up to 0.1 eV per atom above the lowest, with another gap and another ranking of the magnetic orders.", "The moments on plutonium are the spins alone, without the orbital moment, which opposes the spin and is usually as large or larger. The real moments on plutonium, and their order, may be quite different, or they may vanish. With five 5f electrons plutonium's real moment is about 1 μB at most, and with six it is zero, so a larger spin here doesn't mean a larger real moment.", "r²SCAN puts the filled 5f levels of plutonium too high and the empty ones too low, so the real gap may be much wider than r²SCAN's, as it was by 1.5 to 2 eV in our tests of three dioxides.", "With spin–orbit coupling a gap in r²SCAN is usually too narrow, so it needn't be nearer the real one than the gap without."], "caution": "Some of these results are doubtful; see the notes after them.", "structure": {"cell": {"a": 7.347, "b": 12.146, "c": 4.573}, "sites": [["Cs", "2a", 0, 0, 0], ["Pu", "4j", 0, 0.3096, 0.5], ["F", "2c", 0.5, 0, 0.5], ["F", "4i", 0, 0.2985, 0], ["F", "8q", 0.1869, 0.1485, 0.5]], "relaxed_in": "r²SCAN", "starting_structure": "a calculated one from the Alexandria database"}, "values": {"magnetic_order": "antiferromagnetic", "kind_of_order_is_decided_in_this_method": true, "net_moment_μB_per_formula_unit": 0.0, "site_moments_μB": {"Pu": [4.39, -4.39]}, "with_spin_orbit": {"sizes_of_spin_moments_μB": {"Pu": 4.23}}, "without_it_on_the_same_k_points": {"sizes_of_spin_moments_μB": {"Pu": 4.39}}, "list_of_orders": [{"order": "the ground state's order (spins opposed in all of the Pu–Pu pairs at 3.95 Å, all at 4.57 Å and none at 4.62 Å)", "energy_meV_per_magnetic_atom": -4.1}, {"order": "spins opposed in all of the Pu–Pu pairs at 3.95 Å, all at 4.57 Å and all at 4.62 Å", "energy_meV_per_magnetic_atom": -4.0}, {"order": "spins opposed in half of the Pu–Pu pairs at 3.95 Å, all at 4.57 Å and none at 4.62 Å", "energy_meV_per_magnetic_atom": -2.9}, {"order": "spins opposed in half of the Pu–Pu pairs at 3.95 Å, all at 4.57 Å and all at 4.62 Å", "energy_meV_per_magnetic_atom": -2.8}, {"order": "parallel spins", "energy_meV_per_magnetic_atom": 0}]}, "ground_state": {"method": "r²SCAN", "program": "dft", "energy_above_hull_meV_per_atom": 50}, "notes_on_the_results": {"notes": ["By their coarse meshes of k-points, the list's energies can be several meV off.", "Spins are opposed in all of the Pu–Pu pairs at 3.95 Å and in all at 4.57 Å. The pairs that F bridges at over 140° are Pu–F–Pu at 4.57 Å (173°), all opposed; and Pu–F–Pu at 4.62 Å (180°), all parallel.", "This is the lowest state found from 12 collinear starts. The list's distances and energies, per Pu, are from rougher runs with fewer k-points, on the structure relaxed from parallel spins. With the full k-points, and relaxed only where that promised a gain, this state lies 4.1 meV per Pu below parallel spins. Relaxing this order promised next to no gain, so its structure is the one to which the parallel start relaxed. The list leaves out further states, from −2.2 up."]}}